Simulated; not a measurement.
{"formula": "Fe2(TeO3)Cl2", "space_group": "P2_1/m", "property": "a calculation that gave no result", "of": {"calculation": "the peeling of one layer"}, "method": {"name": "the peeling of one layer, for the crystal as relaxed in r²SCAN+U+rVV10 (U = 2.5 eV on Fe)", "program": "The DFT code for the ground state"}, "notes": ["The remaining notes are on the crystal's structure and ground state.", "In our tests on oxides, the gap in r²SCAN with a U missed measured ones by 0.5 eV on average, and was about as often too wide as too narrow.", "r²SCAN+U+rVV10 can choose the wrong magnetic order, or give one to a crystal that really has none."], "caution": "Some of these results are doubtful; see the notes after them.", "structure": {"cell": {"a": 5.141, "b": 6.732, "c": 8.122, "beta": 105.84}, "sites": [["Fe", "2a", 0, 0, 0], ["Fe", "2e", 0.2677, 0.25, 0.7886], ["O", "2e", 0.2695, 0.25, 0.0784], ["O", "4f", 0.2447, 0.5406, 0.8417], ["Te", "2e", 0.6047, 0.25, 0.2567], ["Cl", "2e", 0.1644, 0.25, 0.4853], ["Cl", "2e", 0.7492, 0.25, 0.7822]], "relaxed_in": "r²SCAN+U+rVV10 (U = 2.5 eV on Fe)", "starting_structure": "a guess, made by putting other elements into another crystal's structure, and relaxing or resizing it with learned potentials"}, "ground_state": {"method": "r²SCAN+U+rVV10", "program": "dft", "energy_above_hull_meV_per_atom": 5, "magnetic_order": "antiferromagnetic"}, "notes_on_the_results": {"notes": ["Those differ slightly, which adds to the error of any difference between the runs, and can by itself fail a check.", "One of the crystal's layers was to be taken out into vacuum, but its electrons with a U went into other orbitals than they fill in the crystal."]}, "run_times": {"this_calculation": ["r²SCAN+U+rVV10 single point, 2 runs (32 atoms, spin-polarised): 62 s (48 k-points) and 1.8 min (12 k-points, cell with vacuum) on 16 vCPUs (Intel Xeon).", "r²SCAN+U+rVV10 relaxation in a fixed cell (32 atoms, 12 k-points, spin-polarised, cell with vacuum, 20 steps): 19 min on 16 vCPUs (Intel Xeon).", "r²SCAN+U+rVV10 relaxation in a fixed cell (32 atoms, 12 k-points, spin-polarised, cell with vacuum, 22 steps): 2.8 h on 32 vCPUs (Intel Xeon).", "Together these used 96 vCPU-hours."]}}